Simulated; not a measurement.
{"formula": "Yb2Zn3Ge3", "space_group": "C2/m", "property": "electric field gradients and quadrupole couplings", "method": {"name": "r²SCAN", "program": "dft", "known_error": "In our tests on 74 crystals, 83 quadrupole couplings of various elements lay typically 10% from the measured ones, and within 25% four times in five, though small ones can be far off."}, "notes": ["The gradients are for atoms at rest. Vzz is the tensor's principal value of largest size. A coupling is the size of eQVzz/h, for the isotope's tabulated quadrupole moment Q (Stone, IAEA, INDC(NDS)-0833, 2021). A site's number counts its element's sites in the structure's order.", "Spin–orbit coupling is left out, which can move the gradients at and beside Yb. In our tests it moved some heavy elements' by next to nothing, and Bi's in Bi₂Se₃ by over half.", "The remaining notes are on the crystal's structure and ground state.", "r²SCAN binds trivalent Yb too weakly, by about 0.6 eV for each Yb atom beyond its usual error, and divalent YbCl₂ by 0.4, in our tests against measurement. It also puts Yb's filled 4f levels too high, which narrows the gap of a compound of divalent Yb or closes it."], "caution": "Some of these results are doubtful; see the notes after them.", "structure": {"cell": {"a": 15.644, "b": 4.259, "c": 11.404, "beta": 126.16}, "sites": [["Yb", "4i", 0.0666, 0, 0.4119], ["Yb", "4i", 0.2374, 0, 0.8316], ["Zn", "4i", 0.0774, 0, 0.1419], ["Zn", "4i", 0.2665, 0, 0.4], ["Zn", "4i", 0.4395, 0, 0.1719], ["Ge", "4i", 0.1205, 0, 0.9641], ["Ge", "4i", 0.3463, 0, 0.6793], ["Ge", "4i", 0.4146, 0, 0.3753]], "relaxed_in": "r²SCAN", "starting_structure": "a calculated one from the Materials Project"}, "values": {"sites": {"Yb1": {"Vzz_1e21_V_per_m2": null}, "Yb2": {"Vzz_1e21_V_per_m2": null}, "Zn1": {"Vzz_1e21_V_per_m2": 4.38, "asymmetry": 0.78, "Vzz_axis": "along b", "isotope": "67Zn", "quadrupole_coupling_size_MHz": 12.9, "highest_NQR_line_MHz": 3.55}, "Zn2": {"Vzz_1e21_V_per_m2": -1.59, "asymmetry": 0.93, "Vzz_axis": "at 19° to its shortest bond (to Ge)", "isotope": "67Zn", "quadrupole_coupling_size_MHz": 4.7, "highest_NQR_line_MHz": 1.26}, "Zn3": {"Vzz_1e21_V_per_m2": 4.6, "asymmetry": 0.54, "Vzz_axis": "along a", "isotope": "67Zn", "quadrupole_coupling_size_MHz": 13.6, "highest_NQR_line_MHz": 3.88}, "Ge1": {"Vzz_1e21_V_per_m2": -2.09, "asymmetry": 0.85, "isotope": "73Ge", "quadrupole_coupling_size_MHz": 9.92, "highest_NQR_line_MHz": 1.55}, "Ge2": {"Vzz_1e21_V_per_m2": -6.98, "asymmetry": 0.41, "isotope": "73Ge", "quadrupole_coupling_size_MHz": 33.1, "highest_NQR_line_MHz": 5.44}, "Ge3": {"Vzz_1e21_V_per_m2": -7.78, "asymmetry": 0.86, "isotope": "73Ge", "quadrupole_coupling_size_MHz": 36.9, "highest_NQR_line_MHz": 5.76}}}, "ground_state": {"method": "r²SCAN", "program": "dft", "energy_above_hull_meV_per_atom": 0, "magnetic_order": "none"}, "notes_on_the_results": {"notes": ["In 10²¹ V/m², Vzz comes out as +5.32 (asymmetry 0.05) at Yb1 and −4.65 (asymmetry 0.05) at Yb2. That isn't given as a value, since the f shell may be partly filled, and this calculation can't be relied on for which of its orbitals are filled.", "At Ge1, Ge2 and Ge3, a coarser mesh of k-points may change the gradient by up to a quarter, or by 0.04 × 10²¹ V/m² where it is small.", "Where the asymmetry is near 1, Vzz's sign and axis say little.", "The remaining notes are on the crystal's structure and ground state.", "Spin–orbit coupling takes the ground state's density of states at the Fermi level from 0.55 to 2.03 per eV per atom. So large a change may come from a sharp peak, and is then unreliable."]}, "run_times": {"this_property": ["r²SCAN single point with electric field gradients, 2 runs (16 atoms): 49 s (300 k-points) and 73 s (640 k-points) on 16 vCPUs (AMD EPYC)."]}}